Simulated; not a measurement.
{"formula": "C10H12Cl2N2Si", "space_group": "C2/c", "property": "Bader charges", "method": {"name": "r²SCAN+rVV10, with Bader's analysis of the density", "program": "our DFT code", "known_error": "In our tests on over 100 crystals, our DFT code's and VASP's mean charges of an element differed by 0.01 e in the median, and by about 0.3 e at most, in perchlorates, where our DFT code's match a calculation with all the electrons."}, "notes": ["Sites are numbered by element in the order of the structure's list, and are given only where an element's atoms differ by 0.05 e or more.", "A Bader charge is not an oxidation state: in a salt it's usually smaller, and in an alloy it also counts how the atoms share the space.", "Our own script averages the atoms' charges, and gives any maximum of the density on a bond between two like atoms of a non-metal or metalloid to those atoms.", "The remaining notes are on the crystal's structure and ground state.", "In a crystal of molecules, the gap in r²SCAN+rVV10 was typically 35 to 45% narrower than by G₀W₀ in our tests."], "structure": {"cell": {"a": 15.176, "b": 6.177, "c": 14.124, "beta": 119.93}, "sites": [["N", "8f", 0.1809, 0.1218, 0.0725], ["H", "8f", 0.0428, 0.1322, 0.7106], ["H", "8f", 0.0655, 0.3388, 0.574], ["H", "8f", 0.1085, 0.2527, 0.2538], ["H", "8f", 0.1583, 0.1667, 0.4895], ["H", "8f", 0.1981, 0.4002, 0.1599], ["H", "8f", 0.2111, 0.072, 0.9183], ["Si", "4c", 0.25, 0.25, 0], ["C", "8f", 0.0812, 0.0577, 0.6718], ["C", "8f", 0.095, 0.176, 0.5967], ["C", "8f", 0.1178, 0.1533, 0.1961], ["C", "8f", 0.1456, 0.0813, 0.5487], ["C", "8f", 0.1674, 0.2374, 0.1446], ["Cl", "8f", 0.108, 0.4513, 0.8912]], "relaxed_in": "r²SCAN+rVV10", "starting_structure": "a measured one from the Crystallography Open Database"}, "values": {"mean_charges_e": {"N": -1.51, "H": -0.02, "Si": 2.94, "C": 0.19, "Cl": -0.78}, "charges_of_unlike_sites_e": {"H1": 0.11, "H2": 0.1, "H3": 0.12, "H4": 0.13, "H5": 0.1, "H6": -0.69, "C1": -0.02, "C2": 0.0, "C3": -0.01, "C4": 0.5, "C5": 0.5}, "mean_basin_volumes_Å3": {"N": 12.4, "H": 6.8, "Si": 4.0, "C": 11.0, "Cl": 32.2}}, "ground_state": {"method": "r²SCAN+rVV10", "program": "our DFT code", "energy_above_hull_meV_per_atom": 236, "magnetic_order": "none"}, "run_times": {"this_property": ["Our DFT code, r²SCAN+rVV10 single point with Bader charges (54 atoms, 80 k-points): 45 s on 16 vCPUs (Intel Xeon)."]}}